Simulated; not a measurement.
{"formula": "ZrCoAs", "space_group": "Pnma", "property": "magnetocrystalline anisotropy and orbital moments", "method": {"name": "r²SCAN with spin–orbit coupling, in the projected form, by second variation, summed by tetrahedra, without the spins' canting", "program": "dft", "known_error": "On 20 ferromagnetic metals in our tests, given their measured structures and orders, it had the measured easy direction for 16 and the anisotropy constant within a factor of two for 10, but another order can reverse its sign. r²SCAN has no unique form for spins that can tilt. On 60 random magnets with small cells, in the DFT code but with smearing, older PAW data and coarser k-meshes, the spin–orbit part in its multicollinear form, which we trust less, differed from the projected form's by a median of 21%, and had the other sign for 6."}, "notes": ["The anisotropy is for 0 K, and includes the dipolar energy. We haven't tested the orbital moments against measurements.", "The remaining notes are on the crystal's structure and ground state.", "r²SCAN puts the magnetic metals Cr, Fe and Co too low in energy beside many of their compounds, so one that has been made can seem unstable, most of all where that element is among its competing phases."], "caution": "The crystal's structure or ground state is in some doubt; see the notes after the results.", "structure": {"cell": {"a": 6.517, "b": 3.842, "c": 7.223}, "sites": [["Zr", "4c", 0.0158, 0.25, 0.1891], ["Co", "4c", 0.137, 0.25, 0.5628], ["As", "4c", 0.271, 0.25, 0.888]], "relaxed_in": "r²SCAN", "starting_structure": "a calculated one from the Materials Cloud three-dimensional crystals database, as copied in the data set Massive Atomic Diversity"}, "values": {"anisotropy_constant_MJ_per_m3": 0.047, "anisotropy_energy_meV_per_magnetic_atom": 0.013, "easy_axis": "b", "hard_axis": "a", "direction_is_clear_of_the_k_point_error": true, "orbital_moments_μB": {"spins along b": {"Co": 0.025}, "spins along c": {"Co": 0.032}}}, "ground_state": {"method": "r²SCAN", "program": "dft", "energy_above_hull_meV_per_atom": 35, "magnetic_order": "antiferromagnetic", "kind_of_order_is_decided_in_this_method": false}, "notes_on_the_results": {"notes": ["In the calculated order, spins are parallel out to 3.84 Å, and opposed in all of the Co–Co pairs at 4.23 Å and in all at 4.35 Å. The real crystal's pattern can be another.", "Spin–orbit coupling is added to the collinear state by second variation. In r²SCAN the spin moments within atomic spheres are Zr ±0.04, Co ±0.53 μB.", "The easiest direction is b. Spins along c cost 0.0134 meV per magnetic atom more, and along a, the hardest, 0.0390. The barrier between the first two is K = 0.047 MJ/m³, to within about 0.005 from the k-points and how they are summed.", "In meV per magnetic atom, the energy along c less that along b is made of +0.0089 from spin–orbit coupling in second variation with smearing, +0.0030 from removing the smearing and +0.0015 from the dipolar fields between the atoms (without a sample's shape). Half the change in each element's spin–orbit energy is Zr +0.0077, Co +0.0160, As −0.0159. That splits what two elements cause together equally between them, and would add up to the first part if second order were exact.", "Orbital moments are means over a site's atoms, projected on orthogonalised (Löwdin) atomic orbitals, in second variation, and positive where parallel to the atom's spin.", "The dipolar part is summed over the spin density of the run without spin–orbit coupling. It leaves out each atom's field on itself, taking an atom to be all the points that lie nearest to it.", "In its projected form, r²SCAN sees the spin density only along the direction that is being tested, so a tilt of the spins away from that direction has no exchange field. Symmetry lets the spins cant when they lie along some of these directions. The projected form leaves out the energy of that canting, which can exceed the whole anisotropy, and reverse its sign.", "The finest k-mesh has 2,000 points. The directions' energies are summed on it by tetrahedra, which have no smearing but converge more slowly with the k-mesh. The density, the spin and orbital moments and the elements' shares have a Gaussian smearing of 0.1 eV. The PAW data and the cutoff, of 561 eV, are the defaults of the DFT code.", "The remaining notes are on the crystal's structure and ground state.", "The crystal lies 35 meV per atom above another structure of this formula, one built by analogy with a form of ZrIrAs, in space group F-43m.", "The magnetic order is undecided, since the lowest states are too close to rank with confidence. DFT often gives a metal weak moments that the real one lacks, so this one's may not be real.", "The ground state's bands, in r²SCAN, touch or overlap only slightly, and that functional can close a real gap."]}, "run_times": {"this_property": ["r²SCAN single point (12 atoms, 250 k-points, spin-polarised): 65 s on 8 vCPUs (Intel Xeon).", "NumPy and SciPy, dipolar sum over the spin density: 6 s on 8 vCPUs (Intel Xeon).", "r²SCAN single point with force-theorem magnetic anisotropy, continued from the converged state (12 atoms, 250 k-points, 2,000-point k-mesh for the non-self-consistent bands, spin-polarised): 13 min on 8 vCPUs (Intel Xeon).", "Together these used 1.9 vCPU-hours."]}}